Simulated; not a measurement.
{"formula": "C6H14CuN2O6", "space_group": "P2_1", "property": "effective masses", "method": {"name": "r²SCAN+rVV10 without spin–orbit coupling or phonons, as the bare bands' conductivity masses, averaged over each edge's carriers at 300 K", "program": "The DFT code and BoltzTraP2 26.3.1", "known_error": "We have no test on magnets or on bands as narrow as its electrons' and holes', whose masses depend strongly on the functional, and whose real carriers often hop as small polarons."}, "notes": ["The layers lie in the ab plane.", "A carrier's mass is the harmonic mean over directions.", "The distance to the next band is the least at one k-point, among the states within 0.1 eV of the edge.", "The moments are held in their order, which a real crystal may have lost at 300 K. Another order, even of nearly the same energy, can halve or double a heavy mass.", "Values are capped at 50 mₑ. A heavier mass is only rough, and the interpolation's noise can make it far too light.", "Coordinates of k are in the reciprocal axes of the conventional cell.", "The remaining notes are on the crystal's structure and ground state.", "r²SCAN binds monovalent Cu in oxides too weakly against divalent Cu and the metal, by about 0.1 eV for each Cu atom in our test against measurement. So it makes Cu₂O unstable against CuO and Cu, though the real one is stable.", "Without a U, the gap in r²SCAN+rVV10 of a compound with moments on an open d shell can be several times too narrow.", "r²SCAN+rVV10 can choose the wrong magnetic order, or give one to a crystal that really has none."], "caution": "Some of these results are doubtful; see the notes after them.", "values": {"electron_mass_mₑ": "over 50", "electron_masses_by_direction_mₑ": {"along b": 21, "at 8° from a": "over 50", "at 8° from the normal to the ab plane": "over 50"}, "electron_mass_within_layers_mₑ": 40, "electron_density_of_states_mass_mₑ": 18, "effective_density_of_conduction_states_at_300_K_per_cm3": 1.9e+21, "conduction_bottom_at": "zone-boundary point k = (0.5, 0, 0)", "distance_to_the_next_conduction_band_of_its_spin_eV": 2.25, "hole_mass_mₑ": 8.0, "hole_masses_by_direction_mₑ": {"along b": 3.2, "along a": 16, "normal to the ab plane": "over 50"}, "hole_mass_within_layers_mₑ": 5.3, "hole_density_of_states_mass_mₑ": 7.5, "effective_density_of_valence_states_at_300_K_per_cm3": 5.1e+20, "valence_top_at": "zone-boundary point k = (0.5, 0.5, −0.5)", "distance_to_the_next_valence_band_of_its_spin_eV": 0.15}, "structure": {"cell": {"a": 5.107, "b": 8.455, "c": 11.144, "beta": 101.3}, "sites": [["N", "2a", 0.1084, 0, 0.2608], ["N", "2a", 0.2813, 0.2877, 0.3178], ["H", "2a", -0.0194, 0.6917, 0.1729], ["H", "2a", 0.0484, 0.4617, 0.8041], ["H", "2a", 0.0771, 0.9905, 0.7971], ["H", "2a", 0.1001, 0.1362, 0.6856], ["H", "2a", 0.1794, 0.9038, 0.313], ["H", "2a", 0.2758, 0.7489, 0.9065], ["H", "2a", 0.0966, 0.7989, 0.9995], ["H", "2a", 0.2455, 0.0712, 0.1015], ["H", "2a", 0.2516, 0.5211, 0.0012], ["H", "2a", 0.4007, 0.3629, 0.9843], ["H", "2a", 0.3657, 0.7096, 0.4425], ["H", "2a", 0.4171, 0.5624, 0.224], ["H", "2a", 0.4252, 0.9347, 0.5777], ["H", "2a", 0.4865, 0.9736, 0.2117], ["Cu", "2a", 0.0065, 0.1707, 0.3678], ["C", "2a", 0.0094, 0.6007, 0.2435], ["C", "2a", 0.1987, 0.4478, 0.4817], ["C", "2a", 0.3047, 0.5801, 0.2969], ["C", "2a", 0.3217, 0.0581, 0.1999], ["C", "2a", 0.3609, 0.433, 0.3816], ["C", "2a", 0.4291, 0.2165, 0.2507], ["O", "2a", 0.0164, 0.3498, 0.4876], ["O", "2a", 0.2241, 0.4095, 0.9786], ["O", "2a", 0.2497, 0.5672, 0.5512], ["O", "2a", 0.261, 0.7431, 0.994], ["O", "2a", 0.3528, 0.7683, 0.7712], ["O", "2a", 0.4151, 0.7178, 0.3625]], "relaxed_in": "r²SCAN+rVV10", "starting_structure": "a measured one from the Crystallography Open Database"}, "ground_state": {"method": "r²SCAN+rVV10", "program": "dft", "energy_above_hull_meV_per_atom": 139, "magnetic_order": "antiferromagnetic"}, "notes_on_the_results": {"notes": ["Electrons, whose edge lies at the zone-boundary point k = (0.5, 0, 0): 20.6 mₑ along b, 750 at 8° from a and 4000 at 8° from the normal to the ab plane, with a harmonic mean of 60. Within the layers the mass runs from 20.6 mₑ along b to 760 along a, with a harmonic mean of 40.2, or 29.2 with the heavier counted as 50. Their density-of-states mass, with all bands and valleys, is 18.0 mₑ. At the edge's own wavevector, the next band of its spin lies 2.25 eV higher. Among the states within 0.1 eV of the edge, that vertical distance is no smaller.", "Holes, whose edge lies at the zone-boundary point k = (0.5, 0.5, −0.5): 3.22 mₑ along b, 15.9 along a and 920 normal to the ab plane, with a harmonic mean of 8.00. Within the layers the mass runs from 3.22 mₑ along b to 15.9 along a, with a harmonic mean of 5.35. Their density-of-states mass, with all bands and valleys, is 7.47 mₑ. At the edge's own wavevector, the next band of its spin lies 0.30 eV lower. Among the states within 0.1 eV of the edge, that vertical distance falls to about 0.15 eV.", "The gap of these bands, 1.74 eV, is well under HSE06's, 3.91, but HSE06 can overstate the gaps of such compounds, so either may be the nearer.", "The remaining notes are on the crystal's structure and ground state.", "Its volume ends 8% smaller than in the measured structure from which it began. The calculation leaves out thermal and zero-point expansion."]}, "run_times": {"this_property": ["r²SCAN+rVV10 single point with band energies, 4 runs (58 atoms, 96 k-points, spin-polarised): from 1.9 min (bands at 58 k-points) to 4.6 min (bands at 320 k-points) on 16 vCPUs (AMD EPYC), summing to 15 min.", "BoltzTraP2, band interpolation and Boltzmann transport (58 atoms, 6 bands, 317 irreducible k-points): 4 s on 4 vCPUs (AMD EPYC).", "Together these used 3.9 vCPU-hours."]}}